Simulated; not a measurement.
{"formula": "C13H13AgN4O4S", "space_group": "P-1", "property": "refractive index and optical absorption", "method": {"name": "r²SCAN+rVV10 by independent particles, moved to HSE06's gap, without excitons, local fields, phonons or spin–orbit coupling", "program": "dft", "known_error": "In our tests on 54 crystals with direct gaps over 1.2 eV, it missed the refractive index measured below the gap by 3% on average, while Abbe numbers were about a quarter too high, and absorption near the edge was often only half the measured."}, "notes": ["Local fields would lower the index and the absorption most for light polarised perpendicular to its chains.", "The onsets share the error of HSE06's gap. In our tests on 80 compounds of Cu or Ag, HSE06 missed the measured gap by 0.35 eV on average, and was usually too narrow.", "Coordinates of k are in the reciprocal axes of the conventional cell.", "The remaining notes are on the crystal's structure and ground state.", "r²SCAN+rVV10 puts Cu's and Ag's filled d levels too high, so such a compound's gap is typically 0.6 to 1.1 eV too narrow, and can close."], "values": {"refractive_index_at_long_wavelengths": 1.85, "electronic_permittivity": 3.41, "refractive_index_at_589_nm": 1.91, "refractive_index_at_589_nm_by_polarisation": {"at 30° from a": 1.58, "at 33° from c": 2.0, "at 60° from b": 2.1}, "birefringence_at_long_wavelengths": 0.448, "birefringence_at_589_nm": 0.515, "abbe_number": 19, "onset_of_direct_absorption_at_1_per_μm_eV": 3.91, "onset_above_band_gap_eV": 0.05, "onset_of_direct_absorption_at_10_per_μm_eV": 4.15, "direct_absorption_at_589_nm_per_μm": 0, "efficiency_of_an_ideal_solar_cell_0.5_μm_thick_by_direct_absorption_percent": 0.1}, "structure": {"cell": {"a": 7.973, "b": 9.305, "c": 10.386, "alpha": 92.78, "beta": 71.92, "gamma": 77.19}, "sites": [["Ag", "2i", 0.192, 0.4472, 0.0894], ["C", "2i", 0.0605, 0.2712, 0.3524], ["C", "2i", 0.0893, 0.1575, 0.4327], ["C", "2i", 0.1047, 0.8142, 0.1422], ["C", "2i", 0.2307, 0.8425, 0.8451], ["C", "2i", 0.213, 0.5609, 0.4758], ["C", "2i", 0.2359, 0.0362, 0.3771], ["C", "2i", 0.276, 0.8761, 0.7114], ["C", "2i", 0.3121, 0.1435, 0.1712], ["C", "2i", 0.3293, 0.7115, 0.8725], ["C", "2i", 0.3513, 0.0277, 0.2438], ["C", "2i", 0.418, 0.7829, 0.6083], ["C", "2i", 0.4699, 0.6131, 0.7691], ["C", "2i", 0.4823, 0.3491, 0.3635], ["O", "2i", 0.1539, 0.4472, 0.8248], ["O", "2i", 0.2183, 0.6307, 0.3781], ["O", "2i", 0.2738, 0.2496, 0.8997], ["O", "2i", 0.295, 0.2431, 0.686], ["N", "2i", 0.0806, 0.6022, 0.6037], ["N", "2i", 0.1713, 0.2635, 0.2231], ["N", "2i", 0.242, 0.3126, 0.8027], ["N", "2i", 0.3358, 0.4313, 0.4734], ["H", "2i", -0.0091, 0.818, 0.1046], ["H", "2i", -0.0033, 0.1673, 0.5352], ["H", "2i", 0.0975, 0.5396, 0.6792], ["H", "2i", 0.0728, 0.7834, 0.2452], ["H", "2i", 0.1232, 0.9192, 0.9253], ["H", "2i", 0.1401, 0.9207, 0.1409], ["H", "2i", 0.203, 0.9793, 0.6888], ["H", "2i", 0.2592, 0.9468, 0.4374], ["H", "2i", 0.3111, 0.3786, 0.559], ["H", "2i", 0.3962, 0.1432, 0.0667], ["H", "2i", 0.4576, 0.8117, 0.5054], ["H", "2i", 0.4557, 0.4894, 0.209], ["H", "2i", 0.4686, 0.9349, 0.1983], ["S", "2i", 0.2992, 0.6698, 0.0419]], "relaxed_in": "r²SCAN+rVV10", "starting_structure": "a measured one from the Crystallography Open Database"}, "ground_state": {"method": "r²SCAN+rVV10", "program": "dft", "energy_above_hull_meV_per_atom": 314, "magnetic_order": "none"}, "notes_on_the_results": {"notes": ["Every transition is moved up by 0.92 eV, which makes the least direct gap 3.89 eV, as in HSE06. The band gap in HSE06 is 3.86 eV, and without phonons nothing is absorbed between the two.", "The transition across r²SCAN+rVV10's least direct gap, at the zone-boundary point k = (0, 0, 0.5), is forbidden or nearly so: its Kane energy 2|p|²/m is under 0.01 eV. The first transition at that point whose mean Kane energy is 1 eV or more lies 0.69 eV higher.", "Some polarisation reaches 1 per μm at 3.89 eV, and at 4.10 eV all of them do, a spread of 0.21 eV. The first polarisation lies at 11° from a and the last at 19° from b, 70° apart.", "Up to 11 eV, the mean ε₂, smoothed by 0.1 eV, has peaks of 4.2 at 5.0 eV, 2.6 at 5.9 eV, 3.2 at 6.7 eV and 1.9 at 10.1 eV."]}, "run_times": {"this_property": ["HSE06 single point with band energies (72 atoms, 12 k-points, bands at 6 k-points): 38 s on 32 vCPUs (AMD EPYC).", "r²SCAN+rVV10 single point with independent-particle optics (72 atoms, 32 k-points, 306 bands, k·p interpolation between the k-points): 71 s on 16 vCPUs (AMD EPYC).", "r²SCAN+rVV10 single point with independent-particle optics (72 atoms, 32 k-points, 1 k-point for the optics, 100 empty bands): 57 s on 16 vCPUs (AMD EPYC).", "Together these used 54 vCPU-minutes."]}}